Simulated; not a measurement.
{"material": "amorphous Hf₆₄Zr₂₄Mg₁₂ oxide", "nominal_atomic_percent": {"Hf": 22.22, "Mg": 4.17, "O": 65.28, "Zr": 8.33}, "how_its_cells_were_made": "The learned potential PET-MAD-S 1.6 cooled 6 melts of about 99 atoms (starting temperature 4200 to 4500 K) at 92 to 300 K/ps, with its pressure corrected to DFT's, to 45% of their starting temperature, and then to 300 K in a few ps. VASP, in r²SCAN+rVV10 without spin, then relaxed each glass's atoms and volume at 0 K. Springs kept the hot anions from pairing. So fast a quench leaves more disorder than a real glass has, and the composition may really crystallise or unmix.", "cell": "Number 2 of 6. One cell's values scatter about the glass's.", "atoms_in_the_cell": {"Hf": 22, "Mg": 4, "O": 64, "Zr": 8}, "structure": {"method": "A learned potential's quench, last relaxed in r²SCAN+rVV10 by our DFT code.", "cubic_cell_side_angstrom": 10.656, "positions_angstrom": {"Hf": [[6.33, 6.79, 8.82], [0.33, 2.22, 9.94], [4.87, 9.22, 6.4], [0.88, 1.59, 4.39], [0.49, 9.79, 9.77], [3.17, 1.49, 7.7], [2.39, 0.04, 1.8], [5.68, 8.68, 1.64], [10.58, 5.03, 3.69], [7.83, 4.98, 6.36], [0.0, 9.18, 3.84], [7.55, 6.19, 3.55], [2.93, 4.42, 9.71], [0.54, 3.53, 6.96], [8.77, 7.06, 0.74], [1.93, 6.31, 6.72], [6.75, 0.02, 8.8], [7.76, 2.36, 3.77], [7.4, 9.68, 4.33], [1.51, 9.54, 6.73], [5.9, 3.45, 9.02], [2.72, 3.49, 2.2]], "Mg": [[9.64, 5.23, 9.06], [5.11, 5.88, 0.88], [5.45, 1.23, 1.46], [3.54, 7.94, 9.38]], "O": [[3.49, 1.81, 1.54], [4.56, 2.53, 6.44], [9.12, 8.64, 5.16], [6.72, 7.96, 3.35], [5.31, 7.67, 10.49], [8.36, 1.91, 1.82], [0.7, 5.35, 8.03], [6.26, 5.39, 4.86], [2.53, 6.36, 10.13], [1.92, 2.22, 6.1], [6.64, 0.37, 0.05], [1.34, 0.73, 0.23], [3.34, 6.07, 5.21], [4.23, 10.0, 1.52], [1.65, 8.62, 2.59], [9.49, 6.68, 2.6], [1.26, 7.93, 5.25], [5.06, 5.24, 9.63], [5.73, 0.09, 5.16], [2.73, 0.89, 3.74], [10.07, 2.68, 5.35], [4.35, 7.16, 2.25], [3.21, 10.62, 6.24], [7.04, 5.72, 1.67], [5.87, 2.18, 3.29], [8.99, 5.77, 4.95], [10.24, 8.55, 0.47], [4.05, 8.64, 4.71], [6.41, 3.15, 0.27], [0.37, 10.5, 5.36], [1.77, 0.11, 8.37], [8.64, 4.14, 3.02], [1.53, 5.9, 2.65], [9.15, 4.01, 7.46], [3.76, 3.58, 4.09], [4.17, 2.62, 9.18], [4.9, 10.61, 8.11], [8.26, 10.57, 7.37], [1.56, 3.54, 0.35], [10.44, 6.11, 0.04], [2.48, 8.03, 7.63], [7.91, 5.72, 10.03], [7.3, 8.69, 8.8], [10.52, 8.94, 7.97], [0.84, 3.27, 3.14], [2.12, 8.86, 10.58], [3.79, 4.53, 1.01], [7.12, 2.02, 8.26], [8.98, 9.58, 2.86], [8.16, 6.6, 7.59], [9.5, 3.51, 10.28], [7.59, 8.64, 0.79], [7.41, 3.1, 5.63], [6.1, 4.85, 7.45], [8.39, 0.8, 4.79], [1.78, 2.92, 8.59], [3.24, 4.9, 7.46], [6.78, 8.66, 6.06], [6.63, 10.42, 2.52], [9.6, 0.45, 10.22], [0.49, 0.3, 2.83], [0.87, 4.99, 5.44], [10.29, 1.89, 7.98], [4.94, 7.65, 7.75]], "Zr": [[4.53, 4.56, 5.79], [8.4, 10.55, 1.18], [8.08, 3.85, 0.95], [8.62, 8.55, 7.13], [3.0, 7.39, 3.7], [8.64, 1.8, 6.78], [1.29, 7.14, 0.85], [4.41, 1.54, 4.65]]}}, "density": {"method": "The volume that VASP's r²SCAN+rVV10 gave after the learned potential's quench.", "known_error": "It was 4% from the measured density (root mean square) in 45 oxide glasses and dense films.", "g_per_cm3": 7.93}, "thermal_conductivity": {"method": "Calculated by the harmonic theory of Allen and Feldman, in r²SCAN+rVV10 without spin, by our plane-wave PAW DFT code. That relaxed the cell's atoms again at its volume, to 0.003 eV/Å, and found its force constants by perturbation theory, at 500 eV and Γ. They were interpolated to 4×4×4 wavevectors, with the long-ranged forces of the Born charges. A mode's diffusivity sums its couplings to the others by the heat flux, and we gave that sum's delta function a Gaussian's standard deviation of 1.2 meV, which is four spacings of the lower half of the modes. The modes have Bose–Einstein statistics, and the structure is frozen at every temperature. Anharmonicity, the long free paths of sound waves, any electrons' heat and a film's interfaces are left out.", "known_error": "It usually reads low, and it failed its check on films. For about 55 bulk oxide glasses at room temperature, it gave a median 0.8 of the measured value, and 0.65 to 1.1 for eight in ten. About a quarter of those were measured as diffusivities, which we multiplied by our own heat capacities. For 19 oxide and nitride films the median was 0.8 too, but that range was 0.5 to 1.6, and it predicted the changes between one laboratory's films no better than assuming none. In–Zn and In–Ga–Zn oxides read 0.45 to 0.75, and no oxide of Hf or Zr could be checked. Other temperatures are nearly unchecked, and the cold values can be much lower still, as Si₃N₄'s was at 100 K.", "cautions": ["Some of these results are doubtful; see the notes after them."], "at_300_k_w_per_m_k": 0.852, "along_x_y_and_z_at_300_k_w_per_m_k": [0.827, 0.877, 0.853], "by_temperature_w_per_m_k": {"100 K": 0.408, "150 K": 0.571, "200 K": 0.696, "250 K": 0.787, "300 K": 0.852, "400 K": 0.934, "500 K": 0.98, "600 K": 1.01}, "notes_on_the_results": {"cautions": ["In this cell, the Bragg reflections are near or over our limit for a glass, so there may be some crystalline order."]}}, "dielectric_response": {"method": "Perturbation theory in r²SCAN+rVV10 by our DFT code, on a shifted 2×2×2 mesh, with the ions' part from the harmonic modes at Γ. One soft mode can dominate that part in a cell.", "known_error": "These weren't themselves checked against measurements. In 356 oxide cells both constants were a median 2% above those of a method in VASP, whose static constant erred by about 25% against measured oxides. That one was 1.6 to 1.8 times too high for five of nine films with much La or Zr, and only 0.4 to 0.6 of the four highest measured constants, those of Nb₂O₅, SrTa₂O₆, LaLuO₃ and a bismuth borate.", "electronic_dielectric_constant": 4.3, "static_dielectric_constant": 19.1, "mean_born_charges_e": {"Hf": 4.92, "Mg": 2.28, "O": -2.47, "Zr": 5.05}}, "notes_on_the_results": {"remarks": ["1 of the 6 melts showed Bragg peaks at first, and ended amorphous only when cooled again, faster."]}, "run_times": ["r²SCAN+rVV10 relaxation, perturbation theory with a field and Allen–Feldman sums in our DFT code (98 atoms): 755 s on 16 vCPUs (AMD EPYC)."]}